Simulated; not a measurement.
{"formula": "CaLaAuIn", "space_group": "F-43m", "property": "Mössbauer parameters", "of": {"nucleus": "197Au"}, "method": {"name": "r²SCAN", "program": "dft", "known_error": "In our tests on ten salts, and no alloy, its splittings missed the measured ones by 0.4 mm/s on average, and by as much where they were small."}, "notes": ["The parameters are for atoms at rest. They are calculated with harder PAW data than usual. Velocities are for the γ ray of 77.3 keV.", "The line was fitted to shifts from −1.47 to +2.45 mm/s, so one outside that range may be further off.", "The values leave out spin–orbit coupling."], "values": {"sites": {"Au": {"isomer_shift_mm_per_s": null, "quadrupole_splitting_mm_per_s": 0}}}, "structure": {"cell": {"a": 7.61}, "sites": [["Ca", "4a", 0, 0, 0], ["La", "4b", 0.5, 0.5, 0.5], ["Au", "4c", 0.25, 0.25, 0.25], ["In", "4d", 0.75, 0.75, 0.75]], "relaxed_in": "r²SCAN", "starting_structure": "a calculated one from the Alexandria database"}, "ground_state": {"method": "r²SCAN", "program": "dft", "energy_above_hull_meV_per_atom": 51, "magnetic_order": "none"}, "notes_on_the_results": {"notes": ["At Au the isomer shift comes out as +5.28 mm/s.", "By Löwdin's projections, Au's d orbitals hold 9.66 electrons. These counts move charge from anions to cations, so they compare only between sites with like neighbours, and to about 0.03 electron.", "The isomer shift is against a source in Pt, from the density at the nucleus by a straight line that is fitted to the measured shifts of 12 sites. It misses those by nearly a fifth of their range, so the shift isn't given as a value."]}, "run_times": {"this_property": ["r²SCAN single point with electric field gradients, 2 runs (4 atoms, 800 eV cutoff): 43 s (15×15×15 k-mesh) and 85 s (21×21×21 k-mesh) on 4 vCPUs (AMD EPYC).", "r²SCAN single point (4 atoms, 2,000 k-points): 13 s on 4 vCPUs (AMD EPYC).", "Together these used 9.4 vCPU-minutes."]}}